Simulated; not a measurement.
{"formula": "Rb2RuTa3O12", "space_group": "R-3m", "property": "electric field gradients and quadrupole couplings", "method": {"name": "r²SCAN", "program": "dft", "known_error": "In our tests on 74 crystals, none a known magnet or with a U, 83 quadrupole couplings lay typically 10% from the measured ones, but small ones can be far off, and in four salts with nearly degenerate d orbitals Fe's Mössbauer splittings were mostly 1.6 to 3 times too large."}, "notes": ["The gradients are for atoms at rest. Vzz is the tensor's principal value of largest size. A coupling is the size of eQVzz/h, for the isotope's tabulated quadrupole moment Q (Stone, IAEA, INDC(NDS)-0833, 2021). A site's number counts its element's sites in the structure's order.", "Spin–orbit coupling is left out, which can move the gradients at and beside Ta. In our tests it moved some heavy elements' by next to nothing, and Bi's in Bi₂Se₃ by over half.", "The gradients are those of the magnetic state, whose order, uneven filling of the orbitals or slight distortion can give a site a gradient or an asymmetry that the structure's symmetry forbids. Where it makes a site's atoms differ, the largest is given. An NQR line leaves out the hyperfine field of that order, which would split it.", "The remaining notes are on the crystal's structure and ground state.", "The magnetic orders were compared without spin–orbit coupling, which is strong on Ru, and can change which is lowest.", "r²SCAN can choose the wrong magnetic order, or give one to a crystal that really has none."], "caution": "Some of these results are doubtful; see the notes after them.", "values": {"sites": {"Rb": {"Vzz_1e21_V_per_m2": 0.24, "asymmetry": 0.0, "Vzz_axis": "along c", "isotope": "87Rb", "quadrupole_coupling_size_MHz": 0.759, "highest_NQR_line_MHz": 0.38}, "Ru": {"Vzz_1e21_V_per_m2": -17.0, "asymmetry": 0.0, "isotope": "101Ru", "quadrupole_coupling_size_MHz": 189, "highest_NQR_line_MHz": 56.8}, "Ta": {"Vzz_1e21_V_per_m2": 20.1, "asymmetry": 0.11, "isotope": "181Ta", "quadrupole_coupling_size_MHz": 1538, "highest_NQR_line_MHz": 329}, "O1": {"Vzz_1e21_V_per_m2": -4.87, "asymmetry": 0.83, "isotope": "17O", "quadrupole_coupling_size_MHz": 3.01, "highest_NQR_line_MHz": 0.82}, "O2": {"Vzz_1e21_V_per_m2": -2.45, "asymmetry": 0.89, "isotope": "17O", "quadrupole_coupling_size_MHz": 1.52, "highest_NQR_line_MHz": 0.408}}}, "structure": {"cell": {"a": 7.372, "c": 17.78}, "sites": [["Rb", "6c", 0, 0, 0.3823], ["Ru", "3a", 0, 0, 0], ["Ta", "9d", 0.5, 0, 0.5], ["O", "18h", 0.12, 0.88, 0.9401], ["O", "18h", 0.1258, 0.8742, 0.189]], "relaxed_in": "r²SCAN", "starting_structure": "a calculated one from the Alexandria database"}, "ground_state": {"method": "r²SCAN", "program": "dft", "energy_above_hull_meV_per_atom": 45, "magnetic_order": "ferromagnetic", "kind_of_order_is_decided_in_this_method": false}, "notes_on_the_results": {"notes": ["Where the asymmetry is near 1, Vzz's sign and axis say little.", "The remaining notes are on the crystal's structure and ground state.", "The magnetic order is undecided, since the lowest states are too close to rank with confidence. The spins lie 7.3 Å or more apart and hardly couple, so they would be paramagnetic at all but the lowest temperatures.", "The gap depends on the order: in r²SCAN and on the same k-points, another state, with opposed spins and no net moment, has a gap that is 0.11 eV wider.", "Without a U, the gap in r²SCAN of a compound with moments on an open d shell can be several times too narrow."]}, "run_times": {"this_property": ["r²SCAN single point with electric field gradients (18 atoms, 196 k-points, spin-polarised): 22 s on 16 vCPUs (Intel Xeon)."]}}